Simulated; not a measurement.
{"formula": "AgAu3InGa", "space_group": "P2_1/m", "property": "plasma frequency and Fermi velocity", "method": {"name": "r²SCAN", "program": "The DFT code and BoltzTraP2 26.3.1", "known_error": "In our tests on 28 metals, its plasma frequencies missed the measured ones by 13% in the median and were mostly too high, most of all in the magnets Fe and FeSn, at 1.7 and 2.6 times the measured."}, "notes": ["BoltzTraP2 interpolated the bands from 5263 irreducible k-points. The sums over the Fermi surface are at 300 K, without spin–orbit coupling. The plasma frequency is Drude's, unscreened. All electrons are taken to have one mean free path λ, which isn't calculated. Correlations that make electrons heavier are left out."], "structure": {"cell": {"a": 7.26, "b": 3.779, "c": 8.574, "beta": 111.47}, "sites": [["Ag", "2e", 0.1174, 0.25, 0.1187], ["Au", "2e", 0.126, 0.25, 0.4517], ["Au", "2e", 0.5806, 0.25, 0.315], ["Au", "2e", 0.6249, 0.25, 0.9558], ["In", "2e", 0.1584, 0.25, 0.7898], ["Ga", "2e", 0.6625, 0.25, 0.6394]], "relaxed_in": "r²SCAN", "starting_structure": "a calculated one from the Alexandria database"}, "values": {"plasma_frequency_eV": 6.38, "rms_fermi_velocity_1e5_m_per_s": 10.5, "resistivity_times_mean_free_path_1e-16_ohm_m2": 13.4, "lowest_plasma_frequency_eV": 5.95, "highest_plasma_frequency_eV": 6.6, "resistivity_times_mean_free_path_along_best_axis_1e-16_ohm_m2": 12.4, "resistivity_times_mean_free_path_along_worst_axis_1e-16_ohm_m2": 15.5}, "ground_state": {"method": "r²SCAN", "program": "dft", "energy_above_hull_meV_per_atom": 74, "magnetic_order": "none"}, "notes_on_the_results": {"notes": ["The plasma frequency is 6.60 eV along b, 6.57 at 19° from a and 5.95 at 19° from the normal to the ab plane, with a root mean square of 6.38. On their own k-mesh, these sums have 0.26 states per eV and atom at the Fermi level.", "The resistivity times λ is 12.4 × 10⁻¹⁶ Ω m² along b, 12.8 at 12° from a and 15.5 at 12° from the normal to the ab plane, with a harmonic mean of 13.4."]}, "run_times": {"this_property": ["r²SCAN single point with band energies, 16 runs (12 atoms, 216 k-points): from 20 s (bands at 276 k-points) to 78 s (bands at 878 k-points) on 16 vCPUs, summing to 12 min.", "BoltzTraP2, band interpolation and Boltzmann transport, 4 runs (12 atoms, 7 bands): from 12 s (98 irreducible k-points) to 29 s (1,909 irreducible k-points) on 4 vCPUs (AMD EPYC), summing to 73 s.", "BoltzTraP2, band interpolation and Boltzmann transport (12 atoms, 7 bands, 5,263 irreducible k-points): 74 s on 32 vCPUs (Intel Xeon).", "Together these used 3.9 vCPU-hours."]}}